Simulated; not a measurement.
{"formula": "Pt2B", "space_group": "P6_3/mmc", "property": "an error bar on a formation energy", "method": {"name": "BEEF-vdW's ensemble, starting from the crystal as relaxed in r²SCAN", "program": "VASP 6.6.1", "settings": {"compare": "elements"}, "run_in": "BEEF-vdW", "as_run": ["Energies in BEEF-vdW, by VASP. Each spread is one standard deviation over its ensemble of functionals, with the structures and densities held.", "The crystal was relaxed again in BEEF-vdW, without spin, as its ground state had no moments, and its volume grew by 3.4%."], "by_quantity": ["formation energy: BEEF-vdW, with its ensemble's spread"], "in_general": "The crystal, its elements and competing phases are relaxed in BEEF-vdW, which has an ensemble of variants (Wellendorff et al., 2012). All variants are GGAs with the same dispersion, so their spread misses shared errors. Of our 124 nonmagnetic compounds, 65% had a measured enthalpy within one spread. BEEF-vdW's formation enthalpies averaged 0.18 eV per atom too shallow for insulators, 0.12 for carbides, nitrides and borides, and about right for intermetallics. VASP gives the energies, their parts, forces and stresses, and ASE makes the ensemble's members from the parts. Our own scripts step the structures to their minima, take differences between phases, and work out the members' spread and shares."}, "notes": ["Energies in BEEF-vdW, by VASP. Each spread is one standard deviation over its ensemble of functionals, with the structures and densities held.", "It wasn't set against any competing phase."], "values": {"formation_energy_in_BEEF-vdW_in_eV_per_atom": -0.156, "spread_of_the_formation_energy_over_BEEF-vdW's_ensemble_in_eV_per_atom": 0.089}, "structure": {"cell": {"a": 2.928, "c": 10.333}, "sites": [["Pt", "4f", "1/3", "2/3", 0.6162], ["B", "2c", "1/3", "2/3", 0.25]], "relaxed_in": "r²SCAN", "starting_structure": "a calculated one from the Materials Project"}, "notes_on_the_results": {"notes": ["The crystal was relaxed again in BEEF-vdW, without spin, as its ground state had no moments, and its volume grew by 3.4%.", "Formation energy: −0.156 eV per atom, with a spread of 0.089, from fcc Pt (space group Fm-3m, ferromagnetic in BEEF-vdW, unlike the real metal) and α-rhombohedral B (space group R-3m)."], "on_the_method": {"caveats": ["This is the hexagonal structure that was first published. A later study finds Pt₂B to be monoclinic."], "uncertainty_of_the_calculation": {"formation energy": "0.09 eV per atom"}}}, "run_times": {"this_calculation": ["VASP, BEEF-vdW single point, 2 runs (6 atoms): 18 s (98 k-points, light settings) and 39 s (676 k-points) on 16 vCPUs.", "The learned potential PET-OMat, finite-difference Hessian to precondition DFT's relaxation (6 atoms): 10 s on 4 vCPUs (AMD EPYC).", "VASP, BEEF-vdW relaxation (6 atoms, 300 k-points, 5 steps): 2.1 min on 16 vCPUs (Intel Xeon).", "VASP, BEEF-vdW single point with its error ensemble, 3 runs: from 28 s (1 atom, 19×19×19 k-mesh, spin-polarised) to 45 s (6 atoms, 676 k-points) on 16 vCPUs, summing to 1.8 min.", "Together these used 78 vCPU-minutes."]}}